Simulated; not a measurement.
{"formula": "HoPdAl", "space_group": "Pnma", "property": "electric field gradients and quadrupole couplings", "method": {"name": "r²SCAN", "program": "our DFT code", "known_error": "In our tests on 74 crystals, 83 quadrupole couplings of various elements lay typically 10% from the measured ones, and within 25% four times in five, though small ones can be far off."}, "notes": ["The gradients are for atoms at rest. Vzz is the tensor's principal value of largest size. A coupling is the size of eQVzz/h, for the isotope's tabulated quadrupole moment Q (Stone, IAEA, INDC(NDS)-0833, 2021).", "The gradient at Pd is what is left of large parts that cancel. In our repeats of gradients over 0.3 × 10²¹ V/m² that passed our other checks, our DFT code's and VASP's sizes differed by over a quarter at 3 of 36 sites of Pd and 12 of 55 of Pt.", "In our tests on five metals of lanthanides with 4f in the core, each relaxed in both codes, our DFT code's and VASP's gradients at atoms other than the lanthanide and Pt differed by up to a quarter, and small ones and their asymmetries by more.", "Any hyperfine field from the 4f moments of Ho is left out.", "The remaining notes are on the crystal's structure and ground state.", "Ho is calculated as trivalent, with its 4f electrons held in the core, so their moment and levels are left out. Its PAW file is pslibrary's, regenerated with an added f projector that was set by agreement with VASP."], "caution": "Some of these results are doubtful; see the notes after them.", "values": {"sites": {"Ho": {"Vzz_1e21_V_per_m2": null}, "Pd": {"Vzz_1e21_V_per_m2": 14.5, "asymmetry": 0.37, "isotope": "105Pd", "quadrupole_coupling_size_MHz": 231, "highest_NQR_line_MHz": 67.7}, "Al": {"Vzz_1e21_V_per_m2": -1.2, "asymmetry": 0.7, "Vzz_axis": "at 61° to its shortest bond (to Pd)", "isotope": "27Al", "quadrupole_coupling_size_MHz": 4.27, "highest_NQR_line_MHz": 1.19}}}, "structure": {"cell": {"a": 6.84, "b": 4.408, "c": 7.732}, "sites": [["Ho", "4c", 0.0341, 0.25, 0.1795], ["Pd", "4c", 0.2697, 0.25, 0.8808], ["Al", "4c", 0.1418, 0.25, 0.5616]], "relaxed_in": "r²SCAN", "starting_structure": "a calculated one from the Materials Project"}, "ground_state": {"method": "r²SCAN", "program": "our DFT code", "energy_above_hull_meV_per_atom": 0, "magnetic_order_without_4f_moments": "none"}, "notes_on_the_results": {"notes": ["In 10²¹ V/m², Vzz comes out as +10.9 (asymmetry 0.04) at Ho. That isn't given as a value, since the 4f electrons are frozen as a round shell, which leaves out their own gradient.", "By Löwdin's projections, Al's p orbital along the axis of Vzz holds 0.88 electrons, and the two across it 0.78 each on average. These counts move charge from anions to cations, so they compare only between sites with like neighbours, and to about 0.03 electron. In our tests an imbalance of under 0.2 electron followed the gradient poorly.", "At Pd, a coarser mesh of k-points may change the gradient by up to a quarter, or by 0.04 × 10²¹ V/m² where it is small.", "The remaining notes are on the crystal's structure and ground state.", "Learned potentials relaxed some other structures of this formula and put them higher, and DFT didn't calculate them, so one may still be lower."]}, "run_times": {"this_property": ["Our DFT code, r²SCAN single point with electric field gradients, 2 runs (12 atoms): 7 s (400 k-points) and 17 s (840 k-points) on 16 vCPUs (AMD EPYC).", "Our DFT code, r²SCAN single point (12 atoms, 400 k-points): 14 s on 16 vCPUs (AMD EPYC).", "Together these used 10 vCPU-minutes."]}}